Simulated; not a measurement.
{"formula": "C9H14O3", "space_group": "P-1", "property": "electric field gradients and quadrupole couplings", "method": {"name": "r²SCAN+rVV10", "program": "dft", "known_error": "In our tests on 74 crystals, 83 quadrupole couplings of various elements lay typically 10% from the measured ones, and within 25% four times in five, though small ones can be far off."}, "notes": ["The gradients are for atoms at rest. Vzz is the tensor's principal value of largest size. A coupling is the size of eQVzz/h, for the isotope's tabulated quadrupole moment Q (Stone, IAEA, INDC(NDS)-0833, 2021). A site's number counts its element's sites in the structure's order.", "Our tests had no ²H. Where water or a CH₃, NH₃ or NH₄ group turns, a measured coupling is an average, and can be far smaller.", "The remaining notes are on the crystal's structure and ground state.", "In a crystal of molecules, the gap in r²SCAN+rVV10 was typically 35 to 45% narrower than by G₀W₀ in our tests."], "caution": "Some of these results are doubtful; see the notes after them.", "values": {"sites": {"C1": {"Vzz_1e21_V_per_m2": 2.15, "asymmetry": 0.15}, "C2": {"Vzz_1e21_V_per_m2": 2.14, "asymmetry": 0.17}, "C3": {"Vzz_1e21_V_per_m2": -3.38, "asymmetry": 0.38}, "C4": {"Vzz_1e21_V_per_m2": -3.43, "asymmetry": 0.41}, "C5": {"Vzz_1e21_V_per_m2": 2.31, "asymmetry": 0.11}, "C6": {"Vzz_1e21_V_per_m2": 2.12, "asymmetry": 0.14}, "C7": {"Vzz_1e21_V_per_m2": 0.42, "asymmetry": 0.53}, "C8": {"Vzz_1e21_V_per_m2": 4.28, "asymmetry": 0.14}, "C9": {"Vzz_1e21_V_per_m2": 0.49, "asymmetry": 0.38}, "H1": {"Vzz_1e21_V_per_m2": 2.82, "asymmetry": 0.07, "isotope": "2H", "quadrupole_coupling_size_MHz": 0.195, "highest_NQR_line_MHz": 0.15}, "H2": {"Vzz_1e21_V_per_m2": 2.89, "asymmetry": 0.07, "isotope": "2H", "quadrupole_coupling_size_MHz": 0.2, "highest_NQR_line_MHz": 0.153}, "H3": {"Vzz_1e21_V_per_m2": 2.78, "asymmetry": 0.02, "isotope": "2H", "quadrupole_coupling_size_MHz": 0.192, "highest_NQR_line_MHz": 0.145}, "H4": {"Vzz_1e21_V_per_m2": 2.78, "asymmetry": 0.03, "isotope": "2H", "quadrupole_coupling_size_MHz": 0.192, "highest_NQR_line_MHz": 0.146}, "H5": {"Vzz_1e21_V_per_m2": 2.6, "asymmetry": 0.05, "isotope": "2H", "quadrupole_coupling_size_MHz": 0.18, "highest_NQR_line_MHz": 0.137}, "H6": {"Vzz_1e21_V_per_m2": 2.81, "asymmetry": 0.07, "isotope": "2H", "quadrupole_coupling_size_MHz": 0.194, "highest_NQR_line_MHz": 0.149}, "H7": {"Vzz_1e21_V_per_m2": 2.99, "asymmetry": 0.15, "isotope": "2H", "quadrupole_coupling_size_MHz": 0.207, "highest_NQR_line_MHz": 0.163}, "H8": {"Vzz_1e21_V_per_m2": 2.52, "asymmetry": 0.21, "isotope": "2H", "quadrupole_coupling_size_MHz": 0.174, "highest_NQR_line_MHz": 0.14}, "H9": {"Vzz_1e21_V_per_m2": 2.86, "asymmetry": 0.08, "isotope": "2H", "quadrupole_coupling_size_MHz": 0.198, "highest_NQR_line_MHz": 0.152}, "H10": {"Vzz_1e21_V_per_m2": 2.78, "asymmetry": 0.03, "isotope": "2H", "quadrupole_coupling_size_MHz": 0.192, "highest_NQR_line_MHz": 0.145}, "H11": {"Vzz_1e21_V_per_m2": 2.83, "asymmetry": 0.02, "isotope": "2H", "quadrupole_coupling_size_MHz": 0.196, "highest_NQR_line_MHz": 0.148}, "H12": {"Vzz_1e21_V_per_m2": 3.43, "asymmetry": 0.16, "isotope": "2H", "quadrupole_coupling_size_MHz": 0.237, "highest_NQR_line_MHz": 0.187}, "H13": {"Vzz_1e21_V_per_m2": 2.77, "asymmetry": 0.03, "isotope": "2H", "quadrupole_coupling_size_MHz": 0.192, "highest_NQR_line_MHz": 0.145}, "H14": {"Vzz_1e21_V_per_m2": 2.81, "asymmetry": 0.02, "isotope": "2H", "quadrupole_coupling_size_MHz": 0.194, "highest_NQR_line_MHz": 0.147}, "O1": {"Vzz_1e21_V_per_m2": 14.4, "asymmetry": 0.76, "Vzz_axis": "at 49° to the line to its nearest atom, an H", "isotope": "17O", "quadrupole_coupling_size_MHz": 8.92, "highest_NQR_line_MHz": 2.46}, "O2": {"Vzz_1e21_V_per_m2": 14.8, "asymmetry": 0.78, "Vzz_axis": "at 46° to the line to its nearest atom, an H", "isotope": "17O", "quadrupole_coupling_size_MHz": 9.13, "highest_NQR_line_MHz": 2.51}, "O3": {"Vzz_1e21_V_per_m2": -16.2, "asymmetry": 0.81, "Vzz_axis": "at 87° to the line to its nearest atom, an H", "isotope": "17O", "quadrupole_coupling_size_MHz": 10.0, "highest_NQR_line_MHz": 2.73}}}, "structure": {"cell": {"a": 7.369, "b": 8.126, "c": 8.149, "alpha": 88.25, "beta": 80.36, "gamma": 67.51}, "sites": [["C", "2i", 0.0022, 0.474, 0.1694], ["C", "2i", 0.0775, 0.8355, 0.4156], ["C", "2i", 0.1083, 0.1093, 0.4826], ["C", "2i", 0.1404, 0.3747, 0.884], ["C", "2i", 0.1431, 0.3488, 0.0532], ["C", "2i", 0.186, 0.9441, 0.398], ["C", "2i", 0.2831, 0.7922, 0.9787], ["C", "2i", 0.3482, 0.7874, 0.7918], ["C", "2i", 0.4754, 0.6018, 0.7199], ["H", "2i", 0.0036, 0.4527, 0.3014], ["H", "2i", 0.1373, 0.7066, 0.3504], ["H", "2i", 0.1915, 0.7135, 1.0102], ["H", "2i", 0.1947, 0.9287, 0.0266], ["H", "2i", 0.2169, 0.8444, 0.7306], ["H", "2i", 0.2558, 0.2313, 0.0937], ["H", "2i", 0.2483, 0.2625, 0.6603], ["H", "2i", 0.3364, 0.1713, 0.3884], ["H", "2i", 0.3313, 0.899, 0.3195], ["H", "2i", 0.4131, 0.7378, 0.0409], ["H", "2i", 0.3929, 0.5147, 0.7419], ["H", "2i", 0.3879, 1.0187, 0.7789], ["H", "2i", 0.3923, 0.4543, 0.221], ["H", "2i", 0.4776, 0.3955, 0.4142], ["O", "2i", 0.2097, 0.2209, 0.4708], ["O", "2i", 0.2836, 0.2499, 0.7732], ["O", "2i", 0.4685, 0.8925, 0.7519]], "relaxed_in": "r²SCAN+rVV10", "starting_structure": "a measured one from the Crystallography Open Database"}, "ground_state": {"method": "r²SCAN+rVV10", "program": "dft", "energy_above_hull_meV_per_atom": 132, "magnetic_order": "none"}, "notes_on_the_results": {"notes": ["By Löwdin's projections, O1's p orbital along the axis of Vzz holds 1.35 electrons, and the two across it 1.76 each on average; O2's p orbital along the axis of Vzz holds 1.34 electrons, and the two across it 1.77 each on average; O3's p orbital along the axis of Vzz holds 1.93 electrons, and the two across it 1.50 each on average. These counts move charge from anions to cations, so they compare only between sites with like neighbours, and to about 0.03 electron. In our tests such counts followed large changes of a gradient, but not always those of about 10%.", "Where the asymmetry is near 1, Vzz's sign and axis say little."]}, "run_times": {"this_property": ["r²SCAN+rVV10 single point with electric field gradients (52 atoms, 100 k-points): 23 s on 16 vCPUs (Intel Xeon).", "r²SCAN+rVV10 single point (52 atoms, 100 k-points): 35 s on 16 vCPUs (Intel Xeon).", "Together these used 15 vCPU-minutes."]}}